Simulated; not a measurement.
{"formula": "NiSi", "space_group": "Pmmn", "property": "electron–phonon coupling and superconductivity", "method": {"name": "Harmonic phonons and their coupling to the electrons by linear response in r²SCAN, without spin–orbit coupling, and then the isotropic Eliashberg equations, with an assumed μ* of 0.13, the conventional value (arXiv:cond-mat/9604124), which we take at the phonons' root mean square energy", "program": "dft", "known_error": "In our tests on 39 superconductors it gave 0.3 to 5.5 times the measured transition temperature, and typically 1.3 times, on 20 its λ was typically 1.5 times the value inferred from experiment, and a few metals that hardly superconduct, or don't, got transitions of up to 12 K."}, "notes": ["The mesh of phonons stands for a supercell 11 Å wide. The electrons' smearing of 0.4 eV, with which the phonons were calculated, can hide a weak charge-density wave. For the sums over the Fermi surface, the phonons and their coupling were interpolated onto a much denser mesh.", "A transition temperature of zero means that none was found down to 0.1 K.", "The remaining notes are on the crystal's structure and ground state.", "The measured crystal that matches it was made under high pressure, and may be only metastable at normal pressure.", "A real form can lie above another if it is made at high pressure or temperature. DFT can also misrank two forms, as r²SCAN puts rutile above anatase, and hcp Co above bcc."], "structure": {"origin_choice": 2, "cell": {"a": 2.963, "b": 3.272, "c": 4.669}, "sites": [["Ni", "2a", 0.25, 0.25, 0.1569], ["Si", "2a", 0.25, 0.25, 0.6566]], "relaxed_in": "r²SCAN", "starting_structure": "a measured one from the Crystallography Open Database"}, "values": {"electron_phonon_coupling_lambda": 0.21, "lambda_by_the_element_that_moves": {"Ni": 0.13, "Si": 0.08}, "three_lowest_branches_share_of_lambda_percent": 49, "most_strongly_coupled_share_of_the_zone_that_gives_half_of_lambda_percent": 34, "superconducting_temperature_K": 0.0, "superconducting_temperature_at_other_mu_star_K": {"0.10": 0, "0.16": 0}, "superconducting_temperature_anisotropic_K": 0.0, "sommerfeld_coefficient_with_phonon_enhancement_mJ_per_K2_per_mol_of_formula_units": 1.4, "states_of_both_spins_at_fermi_level_per_eV_per_atom": 0.25, "plasma_energy_eV": 5.1, "root_mean_square_fermi_speed_1e6_m_per_s": 0.67, "coupling_weighted_logarithmic_mean_phonon_energy_meV": 22, "coupling_weighted_root_mean_square_phonon_energy_meV": 29, "lambda_times_mean_square_phonon_energy_meV2": 170, "phonon_energy_below_which_half_of_lambda_lies_meV": 22, "highest_phonon_energy_meV": 54}, "measured": ["Measured on NiSi (Pnma): Sommerfeld coefficient 0.865 mJ/(K² mol of atoms).", "Measured on NiSi (Pnma): plasma energy 3.8 eV (Drude fit to optical constants)."], "ground_state": {"method": "r²SCAN", "program": "dft", "energy_above_hull_meV_per_atom": 61, "magnetic_order": "none"}, "notes_on_the_results": {"notes": ["With an eighth of the points on the mesh for the Fermi surface, λ comes out 3% higher. The full mesh's density of states is within 3% of the converged one. The phonons' own mesh wasn't refined. At q = (0, 0.5, 0), q = (0, 0.5, 0.5), q = (0.5, 0.5, 0) and q = (0.5, 0.5, 0.5) in the reciprocal axes of the cell that is given, where a distortion would double the primitive cell, the phonons are merely interpolated, so an instability there could be missed.", "The remaining notes are on the crystal's structure and ground state.", "The crystal lies 61 meV per atom above another structure of this formula, a measured one (COD 2300558) in space group Pnma."]}, "run_times": {"this_property": ["r²SCAN single point (4 atoms, 200 k-points): 4 s on 4 vCPUs (AMD EPYC).", "r²SCAN relaxation (4 atoms, 840 k-points, 5 steps): 8 s on 4 vCPUs (AMD EPYC).", "r²SCAN relaxation (4 atoms, 4,480 k-points, 5 steps): 14 s on 16 vCPUs (AMD EPYC).", "r²SCAN DFPT electron–phonon coupling with its ground state, Boltzmann resistivity and Eliashberg equations (4 atoms, 648 k-points, 24-point q-mesh, 12,288-point fine k- and q-mesh): 47 min on 16 vCPUs (AMD EPYC).", "Together these used 13 vCPU-hours."]}}